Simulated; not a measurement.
{"formula": "C12H6N4", "space_group": "P2_1/c", "property": "Bader charges", "method": {"name": "r²SCAN+rVV10, with Bader's analysis of the density", "program": "our DFT code", "known_error": "In our tests on over 100 crystals, our DFT code's and VASP's mean charges of an element differed by 0.01 e in the median, and by about 0.3 e at most, in perchlorates, where our DFT code's match a calculation with all the electrons."}, "notes": ["Sites are numbered by element in the order of the structure's list, and are given only where an element's atoms differ by 0.05 e or more.", "A Bader charge is not an oxidation state: in a salt it's usually smaller, and in an alloy it also counts how the atoms share the space.", "Our own script averages the atoms' charges, and gives any maximum of the density on a bond between two like atoms of a non-metal or metalloid to those atoms.", "The remaining notes are on the crystal's structure and ground state.", "In a crystal of molecules, the gap in r²SCAN+rVV10 was typically 35 to 45% narrower than by G₀W₀ in our tests."], "structure": {"cell": {"a": 3.654, "b": 9.937, "c": 12.688, "beta": 92.35}, "sites": [["C", "4e", 0.0287, 0.0584, 0.465], ["C", "4e", 0.0091, 0.7047, 0.5715], ["C", "4e", 0.059, 0.6888, 0.0032], ["C", "4e", 0.1312, 0.2303, 0.8305], ["C", "4e", 0.2161, 0.1365, 0.307], ["C", "4e", 0.3746, 0.1049, 0.2085], ["H", "4e", 0.0804, 0.6035, 0.5486], ["H", "4e", 0.1754, 0.1508, 0.7739], ["H", "4e", 0.169, 0.7049, 0.9265], ["N", "4e", 0.1661, 0.032, 0.3712], ["N", "4e", 0.5107, 0.0806, 0.13]], "relaxed_in": "r²SCAN+rVV10", "starting_structure": "a measured one from the Crystallography Open Database"}, "values": {"mean_charges_e": {"C": 0.36, "H": 0.12, "N": -1.26}, "charges_of_unlike_sites_e": {"C1": 0.57, "C2": 0.01, "C3": -0.01, "C4": -0.01, "C5": 0.67, "C6": 0.94}, "mean_basin_volumes_Å3": {"C": 9.8, "H": 6.2, "N": 18.7}}, "ground_state": {"method": "r²SCAN+rVV10", "program": "our DFT code", "energy_above_hull_meV_per_atom": 298, "magnetic_order": "none"}, "notes_on_the_results": {"notes": ["The remaining notes are on the crystal's structure and ground state.", "Its volume ends 7% smaller than in the measured structure from which it began. The calculation leaves out thermal and zero-point expansion."]}, "run_times": {"this_property": ["Our DFT code, r²SCAN+rVV10 single point with Bader charges (44 atoms, 80 k-points): 24 s on 16 vCPUs (Intel Xeon)."]}}